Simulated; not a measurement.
{"formula": "C21H14BrClN2", "space_group": "P-1", "property": "orbital make-up of the electronic states", "method": {"name": "r²SCAN+rVV10, with Löwdin's projections of the states", "program": "our DFT code", "known_error": "In our tests on 61 crystals, our DFT code and VASP agreed within 0.05 eV on a centre and 1 point on a share nine times in ten, but another choice of orbitals often changes a share by 10 to 60% of itself, and typically moves a centre by 0.1 eV, or by 0.3 for an early metal's d and 0.7 for a metal's p."}, "notes": ["Our DFT code projects the states on free atoms' orbitals, made orthogonal by Löwdin's method, and our own script averages over energy, so counts and shares are approximate.", "A shell's centre is the mean energy of the middle 80% of its filled states, over all its element's atoms, and its marks are the means around their 10% and 90% points. Its count includes its share of the bonds, so a formally empty shell has one too.", "Energies are from the valence-band top, and states are counted down to −12 eV. A shell may have gaps between its marks, so its centre is a mean and needn't be a level. Weight in a distant band can pull a mark far out, and the centre too.", "The shares of the highest filled and the lowest empty state are means over any states that are degenerate with them. Those within 0.3 eV can differ, since a flatter band nearby can outweigh that state.", "The rest of the states lies in shells that aren't named, such as most elements' outer s, or in no orbital, as between the atoms.", "These states are calculated without spin–orbit coupling, which would split Br 4p.", "The remaining notes are on the crystal's structure and ground state.", "In a crystal of molecules, the gap in r²SCAN+rVV10 was typically 35 to 45% narrower than by G₀W₀ in our tests."], "caution": "Some of these results are doubtful; see the notes after them.", "values": {"filled_shells": {"C 2p": {"electrons_per_atom": 2.8, "centre_eV": -4.91, "lower_mark_eV": -9.7, "upper_mark_eV": -1.1}, "H 1s": {"electrons_per_atom": 0.7, "centre_eV": -6.03, "lower_mark_eV": -10.1, "upper_mark_eV": -3.5}, "N 2p": {"electrons_per_atom": 3.2, "centre_eV": -4.69, "lower_mark_eV": -10.2, "upper_mark_eV": -0.7}, "Br 4p": {"electrons_per_atom": 5.0, "centre_eV": -2.66, "lower_mark_eV": -5.8, "upper_mark_eV": -1.2}, "Cl 3p": {"electrons_per_atom": 5.1, "centre_eV": -3.31, "lower_mark_eV": -6.7, "upper_mark_eV": -1.5}}, "shares_within_0.3_eV_of_the_valence_band_top_percent": {"C 2p": 66, "N 2p": 23, "Cl 3p": 7, "Br 4p": 3, "the rest": 1}, "shares_within_0.3_eV_of_the_conduction_band_bottom_percent": {"C 2p": 76, "N 2p": 16, "Br 4p": 1, "H 1s": 1, "the rest": 6}, "shares_of_the_highest_filled_state_percent": {"C 2p": 63, "N 2p": 23, "Cl 3p": 7, "Br 4p": 5, "the rest": 1}, "shares_of_the_lowest_empty_state_percent": {"C 2p": 75, "N 2p": 18, "Br 4p": 1, "H 1s": 1, "the rest": 6}}, "structure": {"cell": {"a": 5.809, "b": 8.802, "c": 16.182, "alpha": 85.43, "beta": 85.9, "gamma": 87.03}, "sites": [["C", "2i", 0.0049, 0.2645, 0.3325], ["C", "2i", 0.026, 0.6347, 0.2248], ["C", "2i", 0.0442, 0.0752, 0.851], ["C", "2i", 0.0648, 0.6368, 0.7327], ["C", "2i", 0.1664, 0.8447, 0.1353], ["C", "2i", 0.1757, 0.3395, 0.3689], ["C", "2i", 0.1865, 0.2877, 0.762], ["C", "2i", 0.19, 0.6022, 0.8778], ["C", "2i", 0.2029, 0.6991, 0.1734], ["C", "2i", 0.2205, 0.142, 0.8], ["C", "2i", 0.2253, 0.6608, 0.7952], ["C", "2i", 0.2276, 0.1691, 0.4968], ["C", "2i", 0.3092, 0.2844, 0.4392], ["C", "2i", 0.3352, 0.6365, 0.9375], ["C", "2i", 0.3536, 0.1161, 0.5635], ["C", "2i", 0.352, 0.7053, 0.4825], ["C", "2i", 0.413, 0.7529, 0.7735], ["C", "2i", 0.4392, 0.2132, 0.1676], ["C", "2i", 0.4362, 0.8213, 0.4272], ["C", "2i", 0.4813, 0.2709, 0.0858], ["C", "2i", 0.4795, 0.6538, 0.5493], ["H", "2i", 0.0509, 0.8496, 0.6519], ["H", "2i", 0.0446, 0.5322, 0.8965], ["H", "2i", 0.0719, 0.9614, 0.8807], ["H", "2i", 0.0626, 0.1214, 0.4896], ["H", "2i", 0.1906, 0.6555, 0.4728], ["H", "2i", 0.3028, 0.8957, 0.0947], ["H", "2i", 0.3031, 0.5937, 1.0017], ["H", "2i", 0.322, 0.3402, 0.7215], ["H", "2i", 0.2911, 0.0265, 0.6079], ["H", "2i", 0.2942, 0.1422, 0.1853], ["H", "2i", 0.3671, 0.636, 0.1644], ["H", "2i", 0.3851, 0.0808, 0.7896], ["H", "2i", 0.4154, 0.564, 0.5932], ["H", "2i", 0.4448, 0.7981, 0.7097], ["N", "2i", 0.0638, 0.4891, 0.2677], ["N", "2i", 0.2101, 0.4768, 0.3294], ["Br", "2i", 0.2896, 0.2184, 0.0029], ["Cl", "2i", 0.2735, 0.8916, 0.3454]], "relaxed_in": "r²SCAN+rVV10", "starting_structure": "a measured one from the Crystallography Open Database"}, "ground_state": {"method": "r²SCAN+rVV10", "program": "our DFT code", "energy_above_hull_meV_per_atom": 283, "magnetic_order": "none"}, "notes_on_the_results": {"notes": ["What a shell has below the lowest energy that is counted, as in the 2s bands of N, O and F, is left out, so its count can be short. That limit may run through a band here, so the marks and centres of H 1s and N 2p may depend on it.", "The remaining notes are on the crystal's structure and ground state.", "Its volume ends 7% smaller than in the measured structure from which it began. The calculation leaves out thermal and zero-point expansion."]}, "run_times": {"this_property": ["Our DFT code, r²SCAN+rVV10 single point with density of states (78 atoms, 45 k-points, 280-point k-mesh for the density of states): 7.2 min on 16 vCPUs (Intel Xeon)."]}}